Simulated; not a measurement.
{"subject": "a clean grain boundary", "material": "Mo (bcc)", "boundary": "Σ29 (730)[001] symmetric tilt boundary", "method": "Plane-wave PAW DFT in our DFT code, at 0 K, without vibrations or spin–orbit coupling. The cell is a periodic bicrystal of 62 atoms, with two equivalent boundaries about 13 Å apart. r²SCAN relaxed its atoms (to 0.01 eV/Å, from a shaken start in place of the program's test for saddles) and its third vector, with the other two held at r²SCAN's bulk lattice. The boundary's energy is the bicrystal's excess over the perfect crystal, on the same k-points in the plane. The work of separation is the energy to part one boundary into two faces in the same repeat, so it has no plastic work and no larger reconstruction. The faces are as the cut leaves them, and may keep part of the boundary. r²SCAN relaxed the faces on a coarser mesh, and their energy is on the bicrystal's. The values in PBEsol and RPBE are single points on r²SCAN's structures, scaled evenly to each method's own bulk volume. The bicrystal's mesh has 88 k-points, a Gaussian smearing of 0.15 eV is extrapolated to none, and the smooth cutoff's middle is 450 eV in r²SCAN, 450 eV in PBEsol and 450 eV in RPBE. The search for lower electronic states was on for these energies.", "search": "Potentials only proposed the structures. 1,173 trials, many with annealing, varied the grains' slide and the boundary's number of atoms, in repeats of up to 2 coincidence cells. Most ran on the learned potential NEP89, and the learned potential PET-MAD ranked the best. The first two searches, which were independent, ended on the same energy. r²SCAN relaxed 4 candidates, and this is the lowest that ended soundly, or the simplest within 0.003 J/m² plus 0.7% of it. The cut is the weakest that the potential found among 43 flat and wavy ones, with the two weakest compared in r²SCAN.", "lab_check": "This sort missed its lab check, of clean boundaries in metals. The median of three of our higher-energy boundaries stood for a polycrystal. The energies were measured hot, and ours are at 0 K. Works of separation are unchecked.", "our_tests": "These are of samples from all our crystals. Of 62 boundaries searched again, about three times as long and from other seeds, 4 fell by 3 to 5% in energy and no other by over 1%. In 30, grains 1.7 times as thick changed the energy by 1.3% on average (at most 6.5%), and the excess volume by 0.03 Å (10% of its mean). Relaxing 13 again, with no symmetry and the program's own tolerances and test for saddles, left 12 within 0.5%, while one grain of the other transformed. On six, VASP's r²SCAN was within 3% of our DFT code's in the work of separation, and in the energy within 4%, or 0.003 J/m² for a twin of 0.02.", "geometry": {"relation": "The upper grain is the lower one turned by 180° about the boundary's normal.", "disorientation_deg": 43.6, "lower_grain's_directions": {"x": "[001]", "y": "[3-70]"}, "r²SCAN_lattice_constants_A": [3.151, 3.151, 3.151], "in_series": ["symmetric tilt about [001], at 46.4° (the tilt angle, which is 0° on (100))"]}, "boundary_energy_J_m2": {"r²SCAN": 2.242, "PBEsol": 2.203, "RPBE": 2.007}, "work_of_separation_J_m2": {"r²SCAN": 4.5, "PBEsol": 4.77, "RPBE": 3.87}, "agreement": "The methods agree on the sign of the boundary's energy, and span 10% of r²SCAN's value. The methods agree on the sign of the work of separation, and span 20% of r²SCAN's value.", "r²SCAN_form": {"about": "A bond joins atoms within 3.8 Å. An atom is disturbed if its nearest shells, of twelve or more atoms, lie, as a root mean square, over a tenth of the shortest bond from their places in either grain. A hole's radius is the distance from its middle to the nearest nucleus. Counts are for one boundary.", "excess_volume_A3_per_A2": 0.25, "repeat_in_coincidence_cells": 1, "repeat's_area_A2": 37.8, "the_boundary's_plane_is": "a glide plane", "disturbed_atoms_per_nm2": 37.0, "net_bonds_missing_per_nm2": 5.3, "bonds_cut_in_separation_per_nm2": 60.8, "shortest_distances_A": {"bicrystal": {"Mo–Mo": 2.52}, "bulk": {"Mo–Mo": 2.73}}, "roomiest_hole's_radius_A": {"bicrystal": 2.15, "bulk": 1.76}}, "r²SCAN_sites": {"about": "The 7 most disturbed of the boundary's unlike sites, and then the bulk's.", "columns": ["element", "height_over_the_boundary_A", "in_each_repeat", "bonds", "shortest_bond_A", "mean_bond_A", "voronoi_volume_A3", "bader_charge_e"], "rows": [["Mo", 1.18, 2, 14, 2.52, 3.03, 17.3, 0.01], ["Mo", 0.0, 2, 13, 2.59, 2.96, 16.8, 0.01], ["Mo", 1.54, 2, 15, 2.63, 3.04, 16.6, 0.05], ["Mo", 2.42, 2, 14, 2.59, 2.99, 16.5, 0.0], ["Mo", 0.82, 2, 13, 2.52, 2.93, 15.8, -0.09], ["Mo", 3.21, 2, 13, 2.61, 2.89, 16.0, -0.03], ["Mo", 1.99, 2, 14, 2.58, 2.94, 15.6, -0.01], ["Mo", "bulk", null, 14, 2.73, 2.91, 15.6, 0.0]]}, "r²SCAN_other_forms": [{"repeat_in_coincidence_cells": 1, "boundary_energy_J_m2": 2.282, "excess_volume_A3_per_A2": 0.27}, {"repeat_in_coincidence_cells": 1, "boundary_energy_J_m2": 2.309, "excess_volume_A3_per_A2": 0.28}], "r²SCAN_structure": {"about": "The relaxed bicrystal, in Cartesian Å. One boundary lies at z = 13.08, and the other at about 0.", "cell": [[3.151, 0.0, 0.0], [1.575, 11.998, 0.0], [0.0, 0.0, 26.158]], "atoms": ["Mo 1.97 4.51 0.00", "Mo 3.49 6.48 0.82", "Mo 2.16 1.62 1.18", "Mo 2.06 8.57 1.54", "Mo 3.58 3.61 1.99", "Mo 3.43 10.66 2.42", "Mo 1.97 5.69 2.86", "Mo 0.40 0.72 3.21", "Mo 3.55 7.77 3.64", "Mo 1.98 2.80 4.08", "Mo 1.95 9.83 4.46", "Mo 3.55 4.86 4.89", "Mo 3.54 11.90 5.29", "Mo 1.97 6.94 5.73", "Mo 0.39 1.96 6.11", "Mo 3.54 9.00 6.54", "Mo 1.97 4.04 6.97", "Mo 1.96 11.06 7.35", "Mo 3.55 6.10 7.79", "Mo 1.96 1.13 8.19", "Mo 1.99 8.17 8.62", "Mo 3.54 3.20 9.00", "Mo 3.54 10.23 9.44", "Mo 1.97 5.28 9.87", "Mo 0.39 0.31 10.22", "Mo 3.66 7.34 10.66", "Mo 1.93 2.39 11.09", "Mo 1.88 9.42 11.54", "Mo 3.35 4.38 11.90", "Mo 3.60 11.52 12.26", "Mo 0.39 1.49 13.08", "Mo 2.76 7.49 13.08", "Mo 1.23 5.52 13.90", "Mo 2.57 10.38 14.26", "Mo 2.66 3.43 14.62", "Mo 1.14 8.39 15.07", "Mo 1.29 1.34 15.50", "Mo 2.76 6.31 15.94", "Mo 4.33 11.28 16.29", "Mo 1.18 4.23 16.72", "Mo 2.75 9.20 17.16", "Mo 2.78 2.17 17.54", "Mo 1.17 7.13 17.97", "Mo 1.18 0.10 18.37", "Mo 2.75 5.06 18.81", "Mo 4.33 10.04 19.19", "Mo 1.18 3.00 19.62", "Mo 2.76 7.96 20.05", "Mo 2.76 0.94 20.43", "Mo 1.18 5.90 20.87", "Mo 2.77 10.86 21.27", "Mo 2.74 3.83 21.70", "Mo 1.19 8.79 22.08", "Mo 1.18 1.77 22.52", "Mo 2.76 6.72 22.95", "Mo 4.33 11.69 23.29", "Mo 1.07 4.66 23.74", "Mo 2.79 9.61 24.17", "Mo 2.85 2.57 24.62", "Mo 1.37 7.61 24.98", "Mo 1.13 0.48 25.34", "Mo 4.33 10.51 26.15"]}, "run_times": ["search for the boundary's low forms, on the learned potential NEP89 (in LAMMPS) and the learned potential PET-MAD, 2 runs: 261 to 295 s each on 16 vCPUs (AMD EPYC).", "r²SCAN relaxation of the bulk, in our DFT code (1 atoms): 12 s on 16 vCPUs (AMD EPYC).", "r²SCAN relaxation of one form of the boundary, with single points of it and of the perfect crystal, in our DFT code, 4 runs (62 atoms): 177 to 289 s each on 16 vCPUs (AMD EPYC).", "r²SCAN single points of the bicrystal and the perfect crystal, in our DFT code, 3 runs (62 atoms): 983 to 1,575 s each on 16 vCPUs (AMD EPYC).", "search for the weakest cut, on the learned potential PET-MAD (62 atoms): 59 s on 16 vCPUs (AMD EPYC).", "r²SCAN relaxation and single point of the cleaved cell, in our DFT code, 2 runs (62 atoms): 1,389 to 1,990 s each on 16 vCPUs (AMD EPYC).", "PBEsol relaxation of the bulk, in our DFT code (1 atoms): 13 s on 16 vCPUs (AMD EPYC).", "PBEsol single points of the bicrystal and the perfect crystal, in our DFT code (62 atoms): 966 s on 16 vCPUs (Intel Xeon).", "PBEsol single point of the cleaved cell, in our DFT code (62 atoms): 751 s on 16 vCPUs (AMD EPYC).", "RPBE relaxation of the bulk, in our DFT code (1 atoms): 13 s on 16 vCPUs (AMD EPYC).", "RPBE single points of the bicrystal and the perfect crystal, in our DFT code (32 atoms): 936 s on 16 vCPUs (Intel Xeon).", "RPBE single point of the cleaved cell, in our DFT code (62 atoms): 662 s on 16 vCPUs (AMD EPYC)."]}